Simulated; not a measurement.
{"formula": "TaS2BrCl", "space_group": "P-1", "property": "relaxed structure and formation energy", "method": {"name": "r²SCAN+rVV10", "program": "dft", "known_error": "On layered crystals in our tests, it missed measured formation enthalpies by 0.08 eV per atom and volumes by 1.9% on average. Its competing phases and elements may have used any of our builds. Put on one zero, their energies agreed within 0.13 meV per atom in nine of ten, but about one magnetic run in fifty ended in another state."}, "notes": ["A learned potential took the relaxation's first steps, and DFT finished it. No distortion of lower symmetry was looked for, except any that an order of spins or orbitals brings, so the crystal may be unstable against one.", "The values with spin–orbit coupling rest on a further run, with no atom moved. All the others leave it out.", "The hull is built from a list of measured and predicted phases of these elements, in the same method. Most of those were relaxed by a learned potential and then loosely by DFT, which in a few left the potential's cell as it was.", "In our tests the cohesive energies of 22 transition metals missed by 0.4 eV per atom on average, and a compound carries its elements' errors in proportion.", "A label such as S1 counts that element's sites, in the structure's order.", "The formation energy is relative to bcc Ta, orthorhombic S₈, solid Br₂ and Cl₂ molecules.", "Our list of phases has no other structure of this formula, so none was compared.", "The gap in r²SCAN+rVV10 is typically 20 to 30% too narrow, by our tests."], "structure": {"cell": {"a": 6.38, "b": 6.407, "c": 7.236, "alpha": 64.44, "beta": 86.74, "gamma": 61.31}, "sites": [["Ta", "2i", 0.2468, 0.122, -0.0005], ["S", "2i", 0.43, 0.1599, 0.6818], ["S", "2i", 0.4707, 0.7937, 0.865], ["Br", "2i", 0.0346, 0.6621, 0.7576], ["Cl", "2i", 0.1337, 0.7681, 0.2207]], "relaxed_in": "r²SCAN+rVV10", "before_relaxation": {"source": "a calculated one, made by putting other elements into a structure from the Materials Project or the Crystallography Open Database and relaxing it with the learned potential PET-OMat", "space_group": "P-1", "cell": {"a": 6.432, "b": 6.485, "c": 7.658, "alpha": 68.11, "beta": 89.99, "gamma": 61.61}, "sites": [["Ta", "2i", 0.2456, 0.1212, 0.0008], ["S", "2i", 0.4182, 0.1394, 0.7067], ["S", "2i", 0.465, 0.7871, 0.8778], ["Br", "2i", 0.0274, 0.6445, 0.7762], ["Cl", "2i", 0.1379, 0.7849, 0.207]]}}, "values": {"formation_energy_eV_per_atom": -1.087, "energy_above_hull_meV_per_atom": 25, "cohesive_energy_eV_per_atom": 4.54, "band_gap_eV": 1.65, "gap_is_direct": false, "least_direct_gap_eV": 1.68, "density_g_per_cm3": 5.21, "volume_Å3_per_atom": 22.98, "magnetic_order": "none", "formation_energy_with_spin_orbit_eV_per_atom": -1.081, "band_gap_with_spin_orbit_eV": 1.63, "least_direct_gap_with_spin_orbit_eV": 1.66, "dimensions_of_bonding": 2, "is_polar": false, "nearest_neighbours_Å": {"S–S": 2.03, "Ta–S": 2.47, "Ta–Cl": 2.56, "Ta–Br": 2.72}, "neighbours": {"Ta": "4 S (1 at 2.47, 1 at 2.48 and 2 at 2.49 Å), 2 Cl at 2.56 and 2.60 Å, 2 Br at 2.72 and 2.75 Å and 1 Ta at 2.83 Å", "S1": "1 S at 2.03 Å and 2 Ta at 2.49 Å", "S2": "1 S at 2.03 Å and 2 Ta at 2.47 and 2.48 Å", "Br": "2 Ta at 2.72 and 2.75 Å (105° apart)", "Cl": "2 Ta at 2.56 and 2.60 Å (107° apart)"}, "lowest_mixture_of_other_formulas": [{"formula": "TaS3", "space_group": "P2_1/m", "share_of_atoms": 0.48, "formation_energy_eV_per_atom": -0.964, "structure_is_from": "the Materials Project"}, {"formula": "TaBr5", "space_group": "Pnma", "share_of_atoms": 0.24, "formation_energy_eV_per_atom": -1.05, "structure_is_from": "the Materials Project"}, {"formula": "TaCl5", "space_group": "C2/m", "share_of_atoms": 0.24, "formation_energy_eV_per_atom": -1.654, "structure_is_from": "the Materials Project"}, {"formula": "S", "share_of_atoms": 0.04}], "energy_above_that_mixture_meV_per_atom": 25}, "notes_on_the_results": {"notes": ["Through its 4 S, 2 Br and 2 Cl, Ta shares a face with 1 Ta, and edges with 2 Ta.", "The strongest bonds, judged by their lengths, form layers, and the shortest contact between those is S–Cl at 3.51 Å.", "No moments survive from a start with parallel spins.", "The band gap is indirect, from a point near k = (−0.33, 0.11, 0.51) to a point near k = (−0.45, 0.07, 0.33). At their nearest, the two edges' k-points lie 0.22 Å⁻¹ apart. The least direct gap lies at the zone-boundary point k = (0.5, 0, −0.5). Here k is in the reciprocal axes of the conventional cell."]}, "run_times": {"relaxation_and_ground_state": ["The learned potential PET-MAD, first guess at the structure, which DFT may not use (10 atoms): 10 s on 4 vCPUs (Intel Xeon).", "r²SCAN+rVV10 single point (10 atoms, 48 k-points, spin-polarised): 16 s on 16 vCPUs (Intel Xeon).", "r²SCAN+rVV10 single point (10 atoms, 3×3×3 k-mesh): 9 s on 4 vCPUs (Intel Xeon).", "r²SCAN+rVV10 relaxation, 2 runs (10 atoms): 11 s (48 k-points, 9 steps) and 13 s (180 k-points, 2 steps) on 16 vCPUs (Intel Xeon).", "r²SCAN+rVV10 single point with band energies, 2 runs (10 atoms, 48 k-points): 12 s (bands at 197 k-points) and 13 s (bands at 60 k-points) on 16 vCPUs (Intel Xeon).", "r²SCAN+rVV10 single point with band energies, 2 runs (10 atoms, 48 k-points, bands at 15 k-points): 12 to 18 s each on 4 vCPUs (Intel Xeon).", "r²SCAN+rVV10+SOC single point with band energies (10 atoms, 3×3×3 k-mesh, bands at 12 k-points): 8 s on 16 vCPUs (Intel Xeon).", "Together these used 23 vCPU-minutes."]}}